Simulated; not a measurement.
{"formula": "Sr2BiScO6", "space_group": "R-3", "property": "elastic stiffness", "method": {"name": "r²SCAN, from the stresses under small strains with the atoms relaxed, at 0 K", "program": "dft", "known_error": "In our tests of r²SCAN on semiconductors and insulators without moments, the bulk modulus was typically 6% from the measured one (167 crystals), and the shear modulus 4%, mostly too high (57)."}, "notes": ["The values leave out spin–orbit coupling.", "The remaining notes are on the crystal's structure and ground state.", "The gap in r²SCAN is typically 20 to 30% too narrow, by our tests."], "caution": "Some of these results are doubtful; see the notes after them.", "values": {"bulk_modulus_GPa": null, "shear_modulus_GPa": null, "young_modulus_GPa": null, "poisson_ratio": null, "elastically_stable": null, "elastic_constants_GPa": null, "density_g_per_cm3": 6.3}, "structure": {"cell": {"a": 5.833, "c": 14.091}, "sites": [["Sr", "6c", 0, 0, 0.2496], ["Bi", "3a", 0, 0, 0], ["Sc", "3b", 0, 0, 0.5], ["O", "18f", -0.0012, 0.4322, 0.2496]], "relaxed_in": "r²SCAN", "starting_structure": "a calculated one from the Alexandria database"}, "ground_state": {"method": "r²SCAN", "program": "dft", "energy_above_hull_meV_per_atom": 8, "magnetic_order": "none"}, "notes_on_the_results": {"notes": ["A strain of about 1% moves atoms by up to 0.27 Å, too far for the stresses to be taken as linear in it, so there are no reliable elastic constants. The crystal is very soft along that motion, or unstable. Atoms of the site O move furthest, one of them roughly along [011], under the strain ε₃ = +1%, ε₄ = +1.5% (x along a and y in the plane of a and b).", "A linear fit to the stresses all the same gives, in GPa, C₁₁ = 204, C₁₂ = 142, C₁₃ = 94.1, C₃₃ = 211, C₄₄ = 51.9, C₁₄ = 28.1, C₁₅ = −7.3 (atoms relaxed under strains of about 1%, x along a and y in the plane of a and b). Hill's mean of those gives a bulk modulus of 142 GPa and a shear modulus of 33.7 GPa. These numbers may be far off, and don't count as results.", "The remaining notes are on the crystal's structure and ground state.", "The crystal lies 8 meV per atom above another structure of this formula, one from Alexandria in space group P2_1/c."]}, "run_times": {"this_property": ["r²SCAN relaxation in a fixed cell for the elastic constants, 4 runs (10 atoms, 5×5×5 k-mesh): from 15 s (6 steps) to 26 s (7 steps) on 16 vCPUs (AMD EPYC), summing to 75 s."]}}